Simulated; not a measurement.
{"formula": "Ca2AgTaO6", "space_group": "P2_1/m", "property": "refractive index and optical absorption", "method": {"name": "r²SCAN by independent particles, moved to HSE06's gap, without excitons, local fields, phonons or spin–orbit coupling", "program": "dft", "known_error": "In our tests on 54 crystals with direct gaps over 1.2 eV, it missed the refractive index measured below the gap by 3% on average, while Abbe numbers were about a quarter too high, and absorption near the edge was often only half the measured."}, "notes": ["The onsets share the error of HSE06's gap. In our one test on a compound with trivalent Cu, Ag or Au, the mixed-valent AgO, HSE06's gap was a few tenths of an eV narrower than the measured one, though it often overstates other metals' gaps between d levels.", "Coordinates of k are in the reciprocal axes of the conventional cell.", "The remaining notes are on the crystal's structure and ground state.", "In our tests on oxides and fluorides of Cu or Ag that is beyond divalent, the gap in r²SCAN was typically 45 to 65% narrower than HSE06's, which may itself be too wide."], "values": {"refractive_index_at_long_wavelengths": 2.44, "electronic_permittivity": 5.96, "refractive_index_at_589_nm": 3.33, "refractive_index_at_589_nm_by_polarisation": {"at 23° from c": 2.48, "along b": 3.15, "at 35° from a": 4.14}, "birefringence_at_long_wavelengths": 0.565, "birefringence_at_589_nm": 1.664, "abbe_number": null, "onset_of_direct_absorption_at_1_per_μm_eV": 1.92, "onset_above_band_gap_eV": 0.24, "onset_of_direct_absorption_at_10_per_μm_eV": 2.13, "direct_absorption_at_589_nm_per_μm": 7.0, "efficiency_of_an_ideal_solar_cell_0.5_μm_thick_by_direct_absorption_percent": 21.0}, "structure": {"cell": {"a": 5.888, "b": 7.519, "c": 5.969, "beta": 102.72}, "sites": [["Ag", "2a", 0, 0, 0], ["Ca", "2e", 0.035, 0.25, 0.5519], ["Ca", "2e", 0.5262, 0.25, 0.0693], ["Ta", "2d", 0.5, 0, 0.5], ["O", "2e", 0.1097, 0.25, 0.9444], ["O", "2e", 0.3954, 0.25, 0.4539], ["O", "4f", 0.2343, 0.5498, 0.6338], ["O", "4f", 0.3291, 0.5455, 0.1725]], "relaxed_in": "r²SCAN", "starting_structure": "a calculated one from the Materials Project"}, "ground_state": {"method": "r²SCAN", "program": "dft", "energy_above_hull_meV_per_atom": 63, "magnetic_order": "none"}, "notes_on_the_results": {"notes": ["Every transition is moved up by 0.84 eV, which makes the least direct gap 1.87 eV, as in HSE06. The band gap in HSE06 is 1.67 eV, and without phonons nothing is absorbed between the two.", "The transition across r²SCAN's least direct gap, at a point near k = (0.25, 0, −0.28), is forbidden or nearly so: its Kane energy 2|p|²/m is under 0.01 eV. No transition at that point up to 3.0 eV higher has a mean Kane energy of 1 eV.", "Some polarisation reaches 1 per μm at 1.90 eV, and at 1.99 eV all of them do, a spread of 0.09 eV. The first polarisation lies at 48° from a and the last along b, 90° apart.", "Up to 9 eV, the mean ε₂, smoothed by 0.1 eV, has peaks of 5.0 at 2.3 eV, 5.4 at 3.0 eV, 4.5 at 6.9 eV and 4.4 at 7.5 eV.", "Light of 589 nm lies above the direct gap, so the index there is the real part of a complex one, which we haven't tested and which can change fast with the wavelength. The mean index doesn't rise from 656 nm to 486, where it is 2.98 and 2.62, so it has no Abbe number.", "Sunlight (AM1.5G) offers 23.2 mA/cm² above the band gap of 1.67 eV, of which a film 500 nm thick on a mirror, with no reflection at its front, absorbs 16.6 by direct transitions. With only the radiative loss of a perfect absorber with that gap, a film's efficiency would be 21.0%.", "In hindsight, the test on AgO probably shows no error of HSE06's."]}, "run_times": {"this_property": ["HSE06 single point with band energies (20 atoms, 60 k-points, bands at 10 k-points): 38 s on 16 vCPUs (AMD EPYC).", "r²SCAN single point with independent-particle optics (20 atoms, 126 k-points, 175 bands, k·p interpolation between the k-points): 39 s on 16 vCPUs (AMD EPYC).", "r²SCAN single point with independent-particle optics (20 atoms, 126 k-points, 1 k-point for the optics, 56 empty bands): 21 s on 16 vCPUs (AMD EPYC).", "Together these used 26 vCPU-minutes."]}}